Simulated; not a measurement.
{"formula": "CaYPd6", "space_group": "P-6m2", "property": "plasma frequency and Fermi velocity", "method": {"name": "r²SCAN", "program": "The DFT code and BoltzTraP2 26.3.1", "known_error": "In our tests on 28 metals, its plasma frequencies missed the measured ones by 13% in the median and were mostly too high, most of all in the magnets Fe and FeSn, at 1.7 and 2.6 times the measured."}, "notes": ["BoltzTraP2 interpolated the bands from 780 irreducible k-points. The sums over the Fermi surface are at 300 K, without spin–orbit coupling. The plasma frequency is Drude's, unscreened. All electrons are taken to have one mean free path λ, which isn't calculated. Correlations that make electrons heavier are left out."], "values": {"plasma_frequency_eV": 3.78, "rms_fermi_velocity_1e5_m_per_s": 4.81, "resistivity_times_mean_free_path_1e-16_ohm_m2": 19.1, "lowest_plasma_frequency_eV": 3.75, "highest_plasma_frequency_eV": 3.84, "resistivity_times_mean_free_path_along_best_axis_1e-16_ohm_m2": 15.9, "resistivity_times_mean_free_path_along_worst_axis_1e-16_ohm_m2": 21.3}, "structure": {"cell": {"a": 5.854, "c": 4.663}, "sites": [["Ca", "1a", 0, 0, 0], ["Y", "1d", "1/3", "2/3", 0.5], ["Pd", "3j", 0.5051, 0.4949, 0], ["Pd", "3k", 0.8278, 0.1722, 0.5]], "relaxed_in": "r²SCAN", "starting_structure": "a calculated one from the Alexandria database"}, "ground_state": {"method": "r²SCAN", "program": "dft", "energy_above_hull_meV_per_atom": 54, "magnetic_order": "none"}, "notes_on_the_results": {"notes": ["The plasma frequency is 3.75 eV in the ab plane and 3.84 along c, with a root mean square of 3.78. On their own k-mesh, these sums have 0.41 states per eV and atom at the Fermi level.", "The resistivity times λ is 21.3 × 10⁻¹⁶ Ω m² in the ab plane and 15.9 along c, with a harmonic mean of 19.1."]}, "run_times": {"this_property": ["r²SCAN single point with band energies, 2 runs (8 atoms, 441 k-points): 23 s (bands at 60 k-points) and 33 s (bands at 128 k-points) on 4 vCPUs (Intel Xeon).", "r²SCAN single point with band energies, 5 runs (8 atoms, 441 k-points): from 19 s (bands at 330 k-points) to 31 s (bands at 320 k-points) on 16 vCPUs (Intel Xeon), summing to 2.1 min.", "BoltzTraP2, band interpolation and Boltzmann transport, 4 runs (8 atoms, 8 bands): from 4 s (60 irreducible k-points) to 9 s (780 irreducible k-points) on 4 vCPUs (AMD EPYC), summing to 26 s.", "Together these used 40 vCPU-minutes."]}}